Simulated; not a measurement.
{"material": "amorphous Ca₀.₉Si₀.₁O₁.₁ on GaN", "family": "amorphous insulators on GaN and silicon carbide", "design": {"channel": "GaN", "host": "Ca", "guest": "Si", "share": 0.1, "nitrogen": 0}, "what": "one cell of amorphous Ca₀.₉Si₀.₁O₁.₁", "formula": "Ca48O58Si5", "method": "Quenched from the melt with the learned potential PET-MAD, which also gave the vibrations, and relaxed with its cell in r²SCAN (our DFT code). The gap with vibrations is from one snapshot, so its difference from the gap at rest is noisy. A gap is at Γ. It passes over one filled level for every 20 anions, and up to as many empty ones that are spread over fewer than ten atoms. The optical permittivity is from r²SCAN in VASP.", "check_against_measurements": {"summary": "Barriers for holes were compared with 18 photoemission values from three groups, mostly of simple oxides on GaN. A change of insulator within one group's values was 0.63 eV off, against 1.03 eV for predicting no change, but among the metal oxides alone it was hardly better than predicting no change. Barriers for electrons failed the same check (1.6 eV off, no better than no change), and oxynitrides, the interface's own dipole and the other properties are unchecked.", "properties": {"barrier for holes": {"bar": "missed, with an error in a change of 0.63 eV, where 0.5 was allowed and predicting no change gives 1.03", "least_change_taken_as_resolved": "0.65 eV"}}, "failed": {"barrier for electrons": "an error in a change of 1.63 eV, against a bar of 0.50 and 1.60 for predicting no change"}}, "known_limit": "Against 12 measured cases on GaN and SiC, ten of this method's conduction edges were within about 0.8 eV, as often high as low. MgO's was about 3 eV too low, and that of an oxide of Al and Ti 1.5 eV too high. So a change in the barrier for electrons between insulators was no better than predicting none.", "caveats": ["By our own rule, a cell is partly crystallised if its cations' strongest Bragg peak is over half a perfect crystal's. Glassy ones have 0.15 to 0.4 of it, and some lie between.", "The hybrid's gaps of these glasses can miss those of real films by about 2 eV either way. Silica's is 9.9 eV against a measured 8.9 (Afanas'ev and Stesmans, 2000), and MgO's barriers on GaN are 2.3 eV for holes and 0.1 for electrons, against a measured 1.2 and 2.8 (Supardan and colleagues, 2019)."], "quench_ps": 13.8, "partly_crystallised": false, "gap_ev": {"r2scan": 3.189, "hse06": 4.136, "dielectric_dependent_pbe0": 5.498, "dielectric_dependent_pbe0_with_vibrations": 5.201}, "cations": {"Ca": {"anions_around": 5.188, "median_bond_angstrom": 2.344}, "Si": {"anions_around": 4.0, "median_bond_angstrom": 1.634}}, "largest_force_left_ev_angstrom": 0.036, "structure_from_learned_potential": {"lattice_angstrom": [[12.166, 0.0, 0.0], [0.0, 12.166, 0.0], [0.0, 0.0, 12.166]], "sites_fractional": [["O", 0.1587, 0.679, 0.4767], ["O", 0.4214, 0.2392, 0.824], ["Si", 0.6177, 0.9127, 0.7695], ["O", 0.3043, 0.4761, 0.2544], ["Ca", 0.7828, 0.1653, 0.4715], ["Ca", 0.2882, 0.0238, 0.4972], ["Ca", 0.2718, 0.3335, 0.7733], ["Ca", 0.9396, 0.7874, 0.8414], ["O", 0.1664, 0.1968, 0.8626], ["Ca", 0.6439, 0.2722, 0.241], ["O", 0.9647, 0.1561, 0.4179], ["Ca", 0.9772, 0.2247, 0.8293], ["Ca", 0.0128, 0.2934, 0.5375], ["O", 0.7496, 0.6738, 0.1679], ["O", 0.2791, 0.7339, 0.7946], ["Ca", 0.1404, 0.566, 0.2627], ["Ca", 0.5481, 0.8069, 0.248], ["O", 0.4255, 0.9166, 0.3749], ["O", 0.2225, 0.641, 0.0279], ["Ca", 0.518, 0.8977, 0.9871], ["O", 0.3493, 0.9599, 0.8969], ["Ca", 0.299, 0.9119, 0.2323], ["Si", 0.7476, 0.4806, 0.8642], ["Ca", 0.0107, 0.5648, 0.5096], ["O", 0.8, 0.9857, 0.5327], ["O", 0.6225, 0.5138, 0.8236], ["Ca", 0.1454, 0.7506, 0.6589], ["Ca", 0.2771, 0.5352, 0.591], ["O", 0.3833, 0.4756, 0.7427], ["O", 0.7955, 0.3733, 0.2313], ["O", 0.4534, 0.1215, 0.5224], ["O", 0.4836, 0.3074, 0.3197], ["O", 0.6496, 0.6891, 0.6317], ["Ca", 0.1163, 0.3086, 0.0337], ["O", 0.9724, 0.8125, 0.6547], ["O", 0.6061, 0.4614, 0.4988], ["O", 0.6871, 0.8843, 0.1356], ["O", 0.4121, 0.8284, 0.1166], ["O", 0.996, 0.684, 0.2197], ["Ca", 0.8409, 0.7377, 0.3091], ["Ca", 0.9592, 0.313, 0.2944], ["Ca", 0.7987, 0.7912, 0.5831], ["Ca", 0.3238, 0.7512, 0.4289], ["Ca", 0.2426, 0.8196, 0.9551], ["O", 0.8463, 0.7819, 0.0089], ["O", 0.937, 0.9083, 0.2622], ["O", 0.2245, 0.9408, 0.6491], ["O", 0.3312, 0.3793, 0.51], ["Ca", 0.4128, 0.3669, 0.1431], ["O", 0.763, 0.502, 0.9956], ["Ca", 0.5312, 0.5481, 0.6533], ["Ca", 0.776, 0.364, 0.6536], ["Ca", 0.5232, 0.3747, 0.9019], ["O", 0.0712, 0.8828, 0.925], ["O", 0.1163, 0.2303, 0.2177], ["O", 0.7566, 0.3487, 0.8459], ["O", 0.96, 0.3481, 0.699], ["Ca", 0.241, 0.3348, 0.3598], ["Ca", 0.7892, 0.0548, 0.7071], ["O", 0.1086, 0.5595, 0.6624], ["Ca", 0.5276, 0.1325, 0.711], ["Ca", 0.7649, 0.9686, 0.2881], ["Ca", 0.0831, 0.7923, 0.3518], ["O", 0.172, 0.4613, 0.9086], ["O", 0.0746, 0.4215, 0.3963], ["O", 0.8477, 0.3443, 0.4825], ["Ca", 0.7824, 0.3193, 0.0369], ["O", 0.7452, 0.8684, 0.7571], ["O", 0.1839, 0.0331, 0.1471], ["O", 0.2972, 0.2212, 0.1014], ["Ca", 0.9047, 0.5842, 0.0886], ["Ca", 0.6106, 0.5566, 0.0969], ["O", 0.5399, 0.8191, 0.8226], ["O", 0.0223, 0.6222, 0.9408], ["Ca", 0.3253, 0.1319, 0.9368], ["O", 0.6841, 0.2016, 0.6311], ["O", 0.6559, 0.1082, 0.3384], ["Si", 0.7304, 0.7714, 0.0754], ["Ca", 0.1287, 0.0121, 0.7968], ["Ca", 0.0081, 0.499, 0.7908], ["Ca", 0.0007, 0.8396, 0.0973], ["Ca", 0.4462, 0.4933, 0.3787], ["Ca", 0.7624, 0.4701, 0.3943], ["Ca", 0.4996, 0.3008, 0.5149], ["O", 0.5231, 0.6242, 0.268], ["O", 0.5537, 0.949, 0.6575], ["O", 0.4248, 0.6295, 0.5129], ["Ca", 0.5944, 0.9685, 0.4848], ["Ca", 0.3626, 0.6409, 0.1543], ["O", 0.1412, 0.9512, 0.4135], ["O", 0.8282, 0.5604, 0.7938], ["Ca", 0.6106, 0.6661, 0.4594], ["O", 0.6797, 0.8281, 0.3841], ["O", 0.4424, 0.5096, 0.0235], ["O", 0.2849, 0.1358, 0.309], ["Si", 0.2237, 0.1531, 0.1904], ["Ca", 0.048, 0.0525, 0.2978], ["Ca", 0.3383, 0.5816, 0.8798], ["O", 0.2396, 0.7427, 0.2645], ["O", 0.8389, 0.6313, 0.4529], ["Si", 0.1256, 0.5558, 0.9956], ["Ca", 0.3781, 0.8729, 0.7365], ["O", 0.0772, 0.4869, 0.1011], ["O", 0.6232, 0.0249, 0.8421], ["Ca", 0.6774, 0.6945, 0.814], ["Ca", 0.9959, 0.9801, 0.5575], ["Ca", 0.4655, 0.1193, 0.3396], ["O", 0.63, 0.7264, 0.0012], ["O", 0.9718, 0.0785, 0.7139], ["O", 0.5879, 0.3221, 0.0754], ["O", 0.9485, 0.2673, 0.0042]]}, "structure_after_r2scan": {"lattice_angstrom": [[12.051, 0.052, 0.195], [0.052, 12.422, -0.158], [0.195, -0.158, 11.889]], "sites_fractional": [["O", 0.1405, 0.6666, 0.474], ["O", 0.4223, 0.2414, 0.8212], ["Si", 0.62, 0.9237, 0.7696], ["O", 0.3059, 0.4849, 0.2671], ["Ca", 0.7959, 0.1716, 0.47], ["Ca", 0.2974, 0.029, 0.4918], ["Ca", 0.2658, 0.3169, 0.7535], ["Ca", 0.9274, 0.8691, 0.8109], ["O", 0.1755, 0.1788, 0.8564], ["Ca", 0.6417, 0.3052, 0.2654], ["O", 0.9868, 0.1509, 0.4363], ["Ca", 0.9936, 0.1935, 0.8304], ["Ca", 0.0411, 0.3056, 0.5389], ["O", 0.7674, 0.6812, 0.1489], ["O", 0.3108, 0.7156, 0.7959], ["Ca", 0.1366, 0.5609, 0.2934], ["Ca", 0.5439, 0.8156, 0.2492], ["O", 0.4368, 0.9418, 0.3689], ["O", 0.2065, 0.6349, 0.0301], ["Ca", 0.5421, 0.901, 0.9965], ["O", 0.3379, 0.9621, 0.8652], ["Ca", 0.2995, 0.9165, 0.2398], ["Si", 0.7288, 0.4806, 0.8593], ["Ca", 0.979, 0.6257, 0.5569], ["O", 0.7993, 0.9966, 0.5278], ["O", 0.6074, 0.5362, 0.8398], ["Ca", 0.1468, 0.7449, 0.7097], ["Ca", 0.2432, 0.5255, 0.5784], ["O", 0.3789, 0.4582, 0.716], ["O", 0.8053, 0.3979, 0.2317], ["O", 0.4561, 0.1388, 0.5276], ["O", 0.461, 0.3212, 0.3392], ["O", 0.6316, 0.7073, 0.6302], ["Ca", 0.1167, 0.2961, 0.0328], ["O", 0.9618, 0.7994, 0.6296], ["O", 0.5945, 0.4736, 0.4915], ["O", 0.6934, 0.8865, 0.1338], ["O", 0.4111, 0.8313, 0.1045], ["O", 0.9972, 0.6734, 0.2197], ["Ca", 0.8409, 0.7454, 0.3022], ["Ca", 0.9659, 0.3181, 0.2998], ["Ca", 0.7791, 0.8131, 0.5648], ["Ca", 0.293, 0.7665, 0.4585], ["Ca", 0.2767, 0.8171, 0.9536], ["O", 0.8521, 0.8047, 0.9825], ["O", 0.9353, 0.9087, 0.3046], ["O", 0.2472, 0.9033, 0.6252], ["O", 0.2557, 0.3326, 0.5505], ["Ca", 0.4078, 0.3749, 0.1462], ["O", 0.7664, 0.5, 0.9884], ["Ca", 0.5156, 0.5656, 0.6538], ["Ca", 0.7916, 0.3516, 0.664], ["Ca", 0.5215, 0.3719, 0.9028], ["O", 0.0993, 0.8427, 0.8806], ["O", 0.1139, 0.2184, 0.214], ["O", 0.7103, 0.3504, 0.8468], ["O", 0.9705, 0.3219, 0.7122], ["Ca", 0.2459, 0.3288, 0.3583], ["Ca", 0.7887, 0.0631, 0.7059], ["O", 0.0962, 0.5684, 0.688], ["Ca", 0.5336, 0.1392, 0.7094], ["Ca", 0.7668, 0.9749, 0.2872], ["Ca", 0.0809, 0.7908, 0.343], ["O", 0.1718, 0.4454, 0.9169], ["O", 0.083, 0.4168, 0.3933], ["O", 0.8576, 0.3451, 0.4825], ["Ca", 0.7727, 0.3198, 0.0306], ["O", 0.7483, 0.8814, 0.7485], ["O", 0.2049, 0.0345, 0.1318], ["O", 0.3022, 0.2277, 0.0999], ["Ca", 0.8948, 0.5382, 0.1258], ["Ca", 0.6062, 0.5746, 0.0784], ["O", 0.5484, 0.8308, 0.8268], ["O", 0.0064, 0.584, 0.9711], ["Ca", 0.3338, 0.128, 0.9349], ["O", 0.698, 0.1986, 0.6355], ["O", 0.6663, 0.1294, 0.3319], ["Si", 0.7446, 0.7789, 0.063], ["Ca", 0.169, 0.9941, 0.7869], ["Ca", 0.9979, 0.4793, 0.8085], ["Ca", 0.0225, 0.7526, 0.0412], ["Ca", 0.4522, 0.5157, 0.3708], ["Ca", 0.7704, 0.4782, 0.4131], ["Ca", 0.4533, 0.3212, 0.5382], ["O", 0.5284, 0.635, 0.2563], ["O", 0.5589, 0.9567, 0.6556], ["O", 0.4031, 0.6322, 0.5143], ["Ca", 0.5936, 0.9895, 0.4799], ["Ca", 0.3542, 0.6436, 0.1571], ["O", 0.1621, 0.9451, 0.3974], ["O", 0.8159, 0.5255, 0.7651], ["Ca", 0.6104, 0.6752, 0.454], ["O", 0.675, 0.8387, 0.3848], ["O", 0.4339, 0.5083, 0.0229], ["O", 0.289, 0.1385, 0.3064], ["Si", 0.2306, 0.1521, 0.1854], ["Ca", 0.0551, 0.0478, 0.2959], ["Ca", 0.3283, 0.5582, 0.8739], ["O", 0.2495, 0.7474, 0.2745], ["O", 0.818, 0.6473, 0.4532], ["Si", 0.1226, 0.5327, 0.0145], ["Ca", 0.4007, 0.8491, 0.7162], ["O", 0.0882, 0.4634, 0.1249], ["O", 0.6255, 0.0331, 0.8469], ["Ca", 0.6875, 0.7028, 0.8057], ["Ca", 0.9925, 0.9752, 0.54], ["Ca", 0.4718, 0.137, 0.338], ["O", 0.6394, 0.7363, 0.9935], ["O", 0.974, 0.0325, 0.7351], ["O", 0.5869, 0.3294, 0.0923], ["O", 0.944, 0.2689, 0.994]]}, "run_times": ["r²SCAN and HSE06 on the channel's crystal in our DFT code (4 atoms): 11 s on 16 vCPUs (Intel Xeon).", "melt, quench and vibrations of the glass with PET-MAD, 6 runs (111 atoms): 1,901 to 1,991 s each on 4 vCPUs (AMD EPYC).", "r²SCAN relaxation of the glass in our DFT code, 6 runs (111 atoms): 88 to 778 s each on 16 vCPUs (AMD EPYC, Intel Xeon).", "levels of the glass in our DFT code, once with HSE06 and twice with dielectric-dependent PBE0, 6 runs (111 atoms): 280 to 540 s each on 16 vCPUs (AMD EPYC, Intel Xeon).", "melt and quench of the insulator on the channel with PET-MAD, 10 runs (295 atoms): 713 to 2,824 s each on 16 vCPUs (AMD EPYC, Intel Xeon).", "r²SCAN relaxation of the stack in our DFT code, 10 runs (385 atoms): 631 to 1,367 s each on 16 vCPUs (AMD EPYC, Intel Xeon)."]}